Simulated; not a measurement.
{"formula": "CoMn2RuN4", "space_group": "P1", "property": "orbital make-up of the electronic states", "method": {"name": "r²SCAN, with Löwdin's projections of the states", "program": "our DFT code", "known_error": "In our tests on 61 crystals, our DFT code and VASP agreed within 0.05 eV on a centre and 1 point on a share nine times in ten, but another choice of orbitals often changes a share by 10 to 60% of itself, and typically moves a centre by 0.1 eV, or by 0.3 for an early metal's d and 0.7 for a metal's p."}, "notes": ["Our DFT code projects the states on free atoms' orbitals, made orthogonal by Löwdin's method, and our own script averages over energy, so counts and shares are approximate.", "A shell's centre is the mean energy of the middle 80% of its filled states, over all its element's atoms, and its marks are the means around their 10% and 90% points. Its count includes its share of the bonds, so a formally empty shell has one too.", "What a shell has below the lowest energy that is counted, as in the 2s bands of N, O and F, is left out, so its count can be short.", "Energies are from the Fermi level, and states are counted down to −12 eV. A shell may have gaps between its marks, so its centre is a mean and needn't be a level. Weight in a distant band can pull a mark far out, and the centre too.", "Densities of states are of both spins, and are converged to about 5%, except beside narrow peaks and in dips. Those at the Fermi level are averaged over about 0.1 eV, so beside a steep edge they take in its tail.", "The rest of the states lies in shells that aren't named, such as most elements' outer s, or in no orbital, as between the atoms. Most metals' empty p shells aren't projected on, so their neighbours' counts and shares take in part of that weight.", "The remaining notes are on the crystal's structure and ground state.", "r²SCAN can give a metal moments that are too large, or that the real one lacks, and can choose the wrong order.", "r²SCAN puts the magnetic metals Cr, Fe and Co too low in energy beside many of their compounds, so this crystal's energy above the hull may be too high."], "caution": "The crystal's structure or ground state is in some doubt; see the notes after the results.", "structure": {"cell": {"a": 4.302, "b": 4.475, "c": 5.344, "alpha": 114.45, "beta": 113.18, "gamma": 90.14}, "sites": [["Co", "1a", 0, 0, 0], ["Mn", "1a", 0.5708, 0.5011, 0.0175], ["Mn", "1a", 0.7928, 0.2749, 0.5154], ["Ru", "1a", 0.2738, 0.7194, 0.5073], ["N", "1a", 0.1744, 0.6294, 0.795], ["N", "1a", 0.4001, 0.3547, 0.2402], ["N", "1a", 0.6474, 0.1204, 0.7364], ["N", "1a", 0.9131, 0.8955, 0.276]], "relaxed_in": "r²SCAN", "starting_structure": "a calculated one from the Open Quantum Materials Database"}, "values": {"filled_shells": {"Co 3d": {"electrons_per_atom": 7.4, "centre_eV": -2.78, "lower_mark_eV": -6.1, "upper_mark_eV": -0.9}, "Mn 3d": {"electrons_per_atom": 5.3, "centre_eV": -3.48, "lower_mark_eV": -6.5, "upper_mark_eV": -0.9}, "Ru 4d": {"electrons_per_atom": 6.5, "centre_eV": -3.7, "lower_mark_eV": -7.1, "upper_mark_eV": -0.7}, "N 2p": {"electrons_per_atom": 4.1, "centre_eV": -5.61, "lower_mark_eV": -7.2, "upper_mark_eV": -2.3}}, "states_at_the_fermi_level_per_eV_per_atom": 0.44, "mean_states_per_eV_per_atom_in_ranges_from_the_fermi_level": {"−1.5 to 0 eV": 0.57, "−0.3 to 0 eV": 0.47, "0 to 0.3 eV": 0.53, "0 to 1.5 eV": 0.64}, "shares_at_the_fermi_level_percent": {"Mn 3d": 37, "N 2p": 22, "Ru 4d": 19, "Co 3d": 15, "the rest": 8}, "states_at_the_fermi_level_per_eV_per_atom_of_its_element": {"Co 3d": 0.52, "Mn 3d": 0.64, "Ru 4d": 0.66, "N 2p": 0.19}}, "ground_state": {"method": "r²SCAN", "program": "our DFT code", "energy_above_hull_meV_per_atom": 156, "magnetic_order": "antiferromagnetic"}, "notes_on_the_results": {"notes": ["Within 1.5 eV of the Fermi level the density of states, per eV and atom and averaged over about 0.1 eV, is highest (0.83) at the lower end of that range. Within 1.5 eV of the Fermi level it is lowest (0.40) at −0.75 eV.", "The remaining notes are on the crystal's structure and ground state.", "The crystal's relaxation began in space group I-4 with 8 atoms in the primitive cell, and didn't keep that symmetry.", "Against the structure on which the magnetic orders were first compared, the lowest one's relaxation strains the crystal by up to 2.3% and shifts atoms by up to 0.16 Å."]}, "run_times": {"this_property": ["Our DFT code, r²SCAN single point with density of states (16 atoms, 360 k-points, 2,142-point k-mesh for the density of states, spin-polarised): 5.0 min on 16 vCPUs (AMD EPYC)."]}}